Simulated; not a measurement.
{"material": "amorphous SiO₂/largely crystalline HfO₂ with an oxide layer of 75% Rb and 25% Nb", "family": "dipole layers between amorphous silica and largely crystalline hafnia", "design": {"dopant": "Nb", "codopant": "Rb", "share": 75}, "added_cations_1e14_per_cm2": {"Nb": 1.81, "Rb": 5.44}, "method": "Learned potentials made this structure. NEP89 quenched the two films, and PET-MAD relaxed them, and then, with every mass set to 25 u, melted the middle of the stack at 5000 K, held it at 3200 K for 4.5 ps, cooled it to 1400 K in 9 ps and then to 100 K, and relaxed it. r²SCAN at 500 eV (PAW, Γ point, dipole correction) then relaxed it for up to 12 steps, towards 0.12 eV/Å. Atoms tagged 0 stayed where the potentials put them, and those tagged 2 moved as one body. The undoped stacks' and crystalline oxides' values were calculated beforehand in the DFT code, with the same PAW files. A threshold shift is the vacuum step of a blank, which is the same stack with a layer of HfO₂, less this stack's.", "check_against_measurements": "This method missed its check: for six elements, differences between mean shifts were 0.32 V off, where 0.25 was allowed and predicting no change gives 0.44. That supports a large change's direction, and not its size. The other quantities are unchecked. No measured shift was compared for Nb. No measured shift was compared for Rb.", "limits": "There is no silicon channel, gate metal or fixed charge, and the layer was put at the interface by hand. The potentials have no explicit long-range electrostatics. PET-MAD's energies favour large dipoles more than r²SCAN's do, so it probably exaggerates differences between layers. The slab's free faces can set its gap. The melt's height is fixed by an assumed volume for each oxide, which the added thickness mostly repeats.", "note": "This is one small glass. Its step scatters from glass to glass by 0.6 to 1.2 V, depending on the layer, so only the mean of many is a prediction. A state's shares are as the DFT code divides it among the atoms, and another division would give other shares.", "zero_of_the_shifts": "The blank only adds HfO₂ to HfO₂, which should shift nothing, yet its vacuum step lies 0.26 ± 0.05 V from that of the stack with no layer, for an unknown cause. So the zero of these shifts is unsure by about that much, and those from the blank were mostly more negative than the measured ones.", "threshold_shift_of_all_cells_V": {"mean": -1.664, "standard_error": 0.115, "cells": 126, "mean_from_the_stack_with_no_layer": -1.396}, "r2SCAN": {"vacuum_step_hafnia_less_silica_eV": -1.575, "slab_gap_eV": 2.416, "highest_filled_state_shares": {"Si": 0.06, "O": 0.91, "Hf": 0.0, "Rb": 0.03, "Nb": 0.0}, "lowest_empty_state_shares": {"Si": 0.01, "O": 0.33, "Hf": 0.02, "Rb": 0.01, "Nb": 0.64}, "threshold_shift_V": 0.096, "largest_force_left_eV_per_angstrom": 0.1, "dopants": {"Nb": {"effective_coordination_number": 4.66, "oxygen_bond_angstrom": 1.898, "share_of_its_oxygens_on_Si": 0.22, "share_of_its_oxygens_on_Hf": 0.67}, "Rb": {"effective_coordination_number": 5.33, "oxygen_bond_angstrom": 2.897, "share_of_its_oxygens_on_Si": 0.61, "share_of_its_oxygens_on_Hf": 0.35}}, "Si_O_Si_bridges": 45, "oxygens_on_one_Si": 6, "O_O_bonds": 0}, "structure_from_the_learned_potentials": {"cell_angstrom": [10.5, 10.5, 30.0], "elements": "Si O Si O O O O O O Si O O Si O O O Si O O O Si O O O Si O O O O O Si O Si Si Si Si Si Si O O O O O Si Si O O O Si O O Si O Si Si O O Si O Si O O O O Si O O O O O Si O O Hf O O O O O O O O Hf Hf O Hf O O Hf O O O O O O O O O Hf Hf Hf Hf Hf Hf Hf O Hf O O O O O Hf Hf Hf Hf O O O Hf O O O Hf O O O Hf O O O O O Hf Hf O O O O Hf O Hf O O O Rb Rb Nb O O O Rb O O Rb Nb O Rb O Rb", "tags": "0010100110000100011111110000010100001110001101101101011001100100011011102112212211121121212121122212121112211112112122112222112222121221121212211111111111111111", "positions_angstrom": [[4.132, 8.754, 6.122], [2.688, 8.373, 5.42], [9.815, 8.685, 12.694], [7.721, 10.191, 6.483], [8.267, 8.99, 12.09], [3.812, 10.216, 6.73], [1.936, 1.716, 6.24], [6.77, 1.717, 10.38], [3.89, 8.53, 12.585], [5.612, 3.394, 6.834], [0.353, 2.418, 8.33], [10.269, 0.332, 6.836], [8.254, 7.881, 8.657], [9.017, 3.118, 10.422], [8.756, 3.938, 8.092], [3.432, 5.638, 8.54], [9.342, 2.672, 8.923], [9.334, 0.874, 11.359], [0.393, 4.686, 11.993], [6.699, 6.835, 12.263], [3.297, 7.206, 13.34], [4.135, 2.347, 10.452], [0.645, 1.647, 13.238], [1.33, 6.38, 10.09], [0.407, 1.832, 6.792], [3.043, 1.366, 8.509], [9.001, 9.326, 8.64], [4.945, 4.82, 6.41], [0.233, 7.231, 5.741], [2.161, 6.513, 12.503], [9.237, 6.753, 6.18], [3.713, 10.291, 10.592], [8.638, 3.799, 6.465], [2.546, 6.866, 9.165], [3.883, 5.871, 6.985], [1.753, 7.31, 6.267], [0.8, 6.137, 11.633], [6.233, 3.327, 12.839], [3.583, 7.768, 10.034], [9.83, 2.774, 5.964], [2.514, 5.866, 6.09], [5.71, 3.415, 8.438], [1.594, 1.28, 10.796], [0.417, 0.822, 11.918], [7.04, 8.724, 6.264], [5.902, 3.906, 11.294], [0.497, 9.689, 12.104], [8.46, 1.379, 8.445], [5.631, 2.873, 10.032], [7.669, 2.478, 12.688], [4.424, 7.41, 7.01], [7.201, 8.043, 11.346], [5.634, 8.903, 5.46], [6.114, 6.159, 13.57], [8.175, 1.983, 11.223], [9.16, 6.843, 7.803], [8.917, 5.226, 5.752], [3.054, 1.169, 10.095], [7.899, 7.325, 10.091], [3.354, 1.25, 6.941], [6.888, 8.104, 7.785], [10.174, 7.237, 12.056], [7.098, 3.296, 6.168], [4.581, 2.198, 6.429], [8.854, 0.055, 7.595], [5.881, 8.894, 10.923], [5.162, 2.51, 13.634], [1.863, 7.658, 7.887], [6.691, 4.661, 13.716], [4.492, 6.102, 13.509], [4.257, 8.85, 11.009], [8.114, 7.74, 5.517], [9.212, 1.664, 24.526], [6.852, 1.664, 19.373], [8.136, 5.119, 20.906], [6.403, 1.662, 24.576], [9.213, 5.166, 24.524], [8.119, 8.727, 20.899], [1.473, 3.413, 22.764], [3.968, 8.663, 24.527], [2.871, 8.609, 20.83], [0.434, 3.356, 18.872], [1.573, 8.782, 19.209], [0.007, 10.411, 24.153], [8.158, 3.342, 18.983], [4.264, 3.427, 20.407], [3.963, 1.669, 24.522], [5.402, 5.18, 20.596], [7.84, 1.664, 23.053], [5.381, 1.685, 20.765], [4.004, 6.912, 22.567], [2.9, 0.003, 18.975], [9.219, 8.665, 24.526], [6.924, 8.54, 17.099], [0.142, 5.127, 20.658], [3.96, 5.167, 24.528], [6.402, 5.162, 24.577], [3.998, 3.42, 22.567], [6.964, 5.076, 19.231], [5.257, 6.913, 24.153], [6.92, 8.773, 19.202], [2.592, 5.164, 23.051], [9.532, 3.403, 20.46], [9.561, 6.93, 20.47], [4.27, 6.902, 20.392], [6.723, 3.414, 22.763], [0.01, 6.913, 24.148], [0.155, 1.67, 20.778], [9.693, 8.826, 14.262], [8.116, 1.657, 20.947], [0.13, 8.719, 20.678], [9.249, 3.412, 22.569], [1.546, 5.092, 19.162], [1.598, 1.673, 19.359], [7.84, 5.164, 23.052], [4.28, 10.415, 20.429], [9.252, 10.412, 22.569], [1.153, 5.164, 24.574], [3.033, 6.89, 18.726], [9.513, 10.431, 20.454], [1.153, 1.662, 24.58], [6.409, 8.665, 24.578], [6.726, 10.412, 22.761], [5.252, 3.414, 24.151], [7.153, 5.332, 17.102], [5.684, 0.004, 18.9], [6.728, 6.915, 22.766], [5.26, 10.412, 24.151], [1.476, 10.414, 22.764], [4.003, 10.41, 22.57], [0.506, 6.928, 18.986], [9.253, 6.915, 22.566], [2.924, 3.354, 18.883], [2.595, 8.665, 23.053], [2.589, 1.664, 23.054], [2.867, 1.699, 20.929], [2.852, 5.197, 20.801], [1.479, 6.915, 22.759], [8.177, 6.934, 19.039], [0.003, 3.412, 24.153], [2.722, 7.556, 14.821], [7.844, 8.664, 23.054], [1.159, 8.662, 24.576], [5.387, 8.63, 20.581], [1.594, 5.471, 16.92], [7.068, 10.156, 14.344], [9.687, 3.843, 14.1], [6.202, 6.854, 16.745], [6.566, 7.05, 14.843], [0.423, 10.499, 18.878], [5.688, 3.345, 18.85], [1.458, 10.237, 14.978], [4.422, 6.288, 16.441], [5.69, 6.89, 18.738], [2.715, 3.523, 12.59], [2.628, 6.948, 16.69], [8.157, 10.491, 18.956], [4.609, 3.397, 16.238], [1.733, 8.518, 17.137], [9.585, 7.322, 16.452]]}, "structure_after_r2SCAN": {"cell_angstrom": [10.5, 10.5, 30.0], "elements": "Si O Si O O O O O O Si O O Si O O O Si O O O Si O O O Si O O O O O Si O Si Si Si Si Si Si O O O O O Si Si O O O Si O O Si O Si Si O O Si O Si O O O O Si O O O O O Si O O Hf O O O O O O O O Hf Hf O Hf O O Hf O O O O O O O O O Hf Hf Hf Hf Hf Hf Hf O Hf O O O O O Hf Hf Hf Hf O O O Hf O O O Hf O O O Hf O O O O O Hf Hf O O O O Hf O Hf O O O Rb Rb Nb O O O Rb O O Rb Nb O Rb O Rb", "tags": "0010100110000100011111110000010100001110001101101101011001100100011011102112212211121121212121122212121112211112112122112222112222121221121212211111111111111111", "positions_angstrom": [[4.132, 8.754, 6.122], [2.688, 8.373, 5.42], [9.915, 8.634, 12.735], [7.721, 10.191, 6.483], [8.331, 8.886, 12.201], [3.812, 10.216, 6.73], [1.936, 1.716, 6.24], [6.747, 1.704, 10.357], [3.916, 8.471, 12.549], [5.612, 3.394, 6.834], [0.353, 2.418, 8.33], [10.269, 0.332, 6.836], [8.254, 7.881, 8.657], [9.011, 3.09, 10.43], [8.756, 3.938, 8.092], [3.432, 5.638, 8.54], [9.342, 2.672, 8.923], [9.294, 0.812, 11.309], [0.48, 4.61, 11.944], [6.688, 6.796, 12.219], [3.402, 7.162, 13.375], [4.126, 2.347, 10.46], [0.555, 1.582, 13.2], [1.37, 6.426, 10.15], [0.407, 1.832, 6.792], [3.043, 1.366, 8.509], [9.001, 9.326, 8.64], [4.945, 4.82, 6.41], [0.233, 7.231, 5.741], [2.308, 6.348, 12.572], [9.237, 6.753, 6.18], [3.747, 10.294, 10.615], [8.638, 3.799, 6.465], [2.546, 6.866, 9.165], [3.883, 5.871, 6.985], [1.753, 7.31, 6.267], [0.913, 6.075, 11.688], [6.258, 3.343, 12.846], [3.624, 7.784, 9.983], [9.83, 2.774, 5.964], [2.514, 5.866, 6.09], [5.71, 3.415, 8.438], [1.59, 1.246, 10.782], [0.38, 0.772, 11.86], [7.04, 8.724, 6.264], [5.906, 3.897, 11.301], [0.507, 9.641, 12.008], [8.46, 1.379, 8.445], [5.62, 2.872, 10.03], [7.653, 2.43, 12.671], [4.424, 7.41, 7.01], [7.241, 8.034, 11.373], [5.634, 8.903, 5.46], [6.272, 6.186, 13.618], [8.152, 1.944, 11.195], [9.16, 6.843, 7.803], [8.917, 5.226, 5.752], [3.06, 1.156, 10.094], [7.954, 7.344, 10.11], [3.354, 1.25, 6.941], [6.888, 8.104, 7.785], [10.306, 7.152, 12.214], [7.098, 3.296, 6.168], [4.581, 2.198, 6.429], [8.854, 0.055, 7.595], [5.932, 8.899, 10.932], [5.179, 2.599, 13.701], [1.863, 7.658, 7.887], [6.807, 4.662, 13.706], [4.646, 6.15, 13.698], [4.301, 8.839, 10.987], [8.114, 7.74, 5.517], [9.796, 2.012, 24.573], [7.403, 2.006, 19.416], [8.694, 5.47, 20.94], [6.987, 2.009, 24.623], [9.797, 5.514, 24.57], [8.68, 9.066, 20.924], [2.057, 3.76, 22.811], [4.552, 9.01, 24.574], [3.445, 8.961, 20.879], [0.981, 3.689, 18.944], [2.123, 9.116, 19.263], [0.591, 10.758, 24.199], [8.709, 3.691, 19.021], [4.829, 3.768, 20.458], [4.547, 2.017, 24.569], [5.965, 5.529, 20.64], [8.424, 2.011, 23.1], [5.954, 2.019, 20.813], [4.588, 7.26, 22.614], [3.456, 0.339, 19.028], [9.803, 9.012, 24.573], [7.474, 8.825, 17.07], [0.696, 5.474, 20.722], [4.544, 5.514, 24.574], [6.986, 5.51, 24.624], [4.582, 3.767, 22.614], [7.501, 5.416, 19.265], [5.841, 7.261, 24.2], [7.479, 9.106, 19.213], [3.176, 5.512, 23.098], [10.085, 3.746, 20.503], [10.101, 7.274, 20.508], [4.821, 7.246, 20.425], [7.307, 3.761, 22.81], [0.594, 7.261, 24.195], [0.719, 2.009, 20.844], [9.911, 8.871, 14.296], [8.683, 1.999, 20.981], [0.694, 9.06, 20.731], [9.833, 3.76, 22.616], [2.098, 5.431, 19.245], [2.151, 2.011, 19.43], [8.424, 5.511, 23.099], [4.846, 10.748, 20.466], [9.836, 10.759, 22.616], [1.737, 5.511, 24.621], [3.534, 7.236, 18.803], [10.07, 10.772, 20.492], [1.737, 2.01, 24.627], [6.993, 9.012, 24.625], [7.31, 10.76, 22.807], [5.836, 3.761, 24.197], [7.631, 5.637, 17.134], [6.236, 0.341, 18.927], [7.312, 7.262, 22.813], [5.844, 10.759, 24.198], [2.06, 10.761, 22.811], [4.587, 10.758, 22.616], [1.024, 7.269, 19.028], [9.837, 7.262, 22.613], [3.47, 3.698, 18.955], [3.179, 9.012, 23.1], [3.173, 2.011, 23.1], [3.444, 2.037, 20.978], [3.427, 5.539, 20.866], [2.063, 7.263, 22.805], [8.708, 7.27, 19.069], [0.587, 3.76, 24.2], [2.818, 7.607, 14.832], [8.428, 9.011, 23.101], [1.744, 9.009, 24.622], [5.963, 8.963, 20.599], [2.121, 5.706, 17.066], [7.594, 10.409, 14.502], [9.675, 3.859, 14.011], [6.698, 7.17, 16.755], [6.916, 7.074, 14.815], [0.975, 10.843, 18.938], [6.229, 3.684, 18.898], [1.773, 10.288, 14.781], [4.853, 6.785, 16.477], [6.203, 7.218, 18.746], [2.718, 3.397, 12.667], [3.047, 7.25, 16.746], [8.709, 10.821, 18.983], [4.923, 3.775, 16.273], [2.256, 8.874, 17.174], [10.103, 7.342, 16.447]]}, "run_times": ["melt and quench of 2 cells with the learned potential PET-MAD, 64 runs (160 atoms): 2,134 to 6,205 s each on 4 vCPUs (AMD EPYC, Intel Xeon).", "r²SCAN relaxation, 126 runs (160 atoms): 122 to 906 s each on 16 vCPUs (AMD EPYC, Intel Xeon).", "HSE06 single point, 4 runs (160 atoms): 405 to 897 s each on 16 vCPUs (AMD EPYC, Intel Xeon)."]}